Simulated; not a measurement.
{"formula": "Tl2YBiS4", "space_group": "P2/m", "property": "Bader charges", "method": {"name": "r²SCAN+rVV10, with Bader's analysis of the density", "program": "our DFT code", "known_error": "In our tests on over 100 crystals, our DFT code's and VASP's mean charges of an element differed by 0.01 e in the median, and by about 0.3 e at most, in perchlorates, where our DFT code's match a calculation with all the electrons."}, "notes": ["Sites are numbered by element in the order of the structure's list, and are given only where an element's atoms differ by 0.05 e or more.", "A Bader charge is not an oxidation state: in a salt it's usually smaller, and in an alloy it also counts how the atoms share the space.", "Our own script averages the atoms' charges, and gives any maximum of the density on a bond between two like atoms of a non-metal or metalloid to those atoms.", "The values leave out spin–orbit coupling.", "The remaining notes are on the crystal's structure and ground state.", "The ground state's two gaps alone don't show whether spin–orbit coupling has inverted the bands.", "Without spin–orbit coupling, the gap in r²SCAN+rVV10 of a compound of Pb, Bi or Po can be far wider than the real one, as it is in PbTe and Bi₂Te₃.", "With spin–orbit coupling a gap in r²SCAN+rVV10 is usually too narrow, unless the bands are inverted, so it needn't be nearer the real one than the gap without."], "structure": {"cell": {"a": 7.036, "b": 4.038, "c": 7.758, "beta": 107.4}, "sites": [["Tl", "1a", 0, 0, 0], ["Tl", "1e", 0.5, 0.5, 0], ["Y", "1f", 0, 0.5, 0.5], ["Bi", "1g", 0.5, 0, 0.5], ["S", "2m", 0.2275, 0, 0.7028], ["S", "2n", 0.2565, 0.5, 0.2921]], "relaxed_in": "r²SCAN+rVV10", "starting_structure": "a calculated one from the Alexandria database"}, "values": {"mean_charges_e": {"Tl": 0.61, "Y": 2.02, "Bi": 1.37, "S": -1.15}, "charges_of_unlike_sites_e": {"S1": -1.21, "S2": -1.1}, "mean_basin_volumes_Å3": {"Tl": 29.5, "Y": 14.7, "Bi": 21.7, "S": 28.7}}, "ground_state": {"method": "r²SCAN+rVV10", "program": "our DFT code", "energy_above_hull_meV_per_atom": 0, "magnetic_order": "none"}, "run_times": {"this_property": ["Our DFT code, r²SCAN+rVV10 single point with Bader charges (8 atoms, 200 k-points): 12 s on 4 vCPUs (AMD EPYC)."]}}